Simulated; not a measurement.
{"formula": "CaMgAg4", "space_group": "P6/mmm", "property": "electric field gradients and quadrupole couplings", "method": {"name": "r²SCAN", "program": "dft", "known_error": "In our tests on 74 crystals, 83 quadrupole couplings of various elements lay typically 10% from the measured ones, and within 25% four times in five, though small ones can be far off."}, "caution": "Some of these results are doubtful; see the notes after them.", "structure": {"cell": {"a": 4.685, "c": 6.695}, "sites": [["Ca", "1a", 0, 0, 0], ["Mg", "1b", 0, 0, 0.5], ["Ag", "4h", "1/3", "2/3", 0.285]], "relaxed_in": "r²SCAN", "starting_structure": "a calculated one from the Alexandria database"}, "values": {"sites": null}, "ground_state": {"method": "r²SCAN", "program": "dft", "energy_above_hull_meV_per_atom": 78, "magnetic_order": "none"}, "notes_on_the_results": {"notes": ["The gradients are for atoms at rest. Vzz is the tensor's principal value of largest size, in 10²¹ V/m², and η its asymmetry. C_Q is the size of eQVzz/h, for ²⁵Mg, which has spin 5/2 and Q = +199 mb (Stone, IAEA, INDC(NDS)-0833, 2021). None is given as a value, since a gradient at Mg didn't settle.", "The gradient at Mg didn't settle, since its Vzz of about +0.09 changes by 0.05 on a coarser mesh of k-points.", "Vzz at other sites: Ca −1.08, Ag +5.82.", "At another element's site that isn't called unsure, a coarser mesh of k-points may change the gradient by up to a quarter, or by 0.04 × 10²¹ V/m² where it is small."]}, "run_times": {"this_property": ["r²SCAN single point with electric field gradients, 2 runs (6 atoms): 24 s (1,960 k-points) and 41 s (3,600 k-points) on 4 vCPUs (Intel Xeon)."]}}